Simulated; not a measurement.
{"formula": "Na2HgOBr2", "space_group": "Cmcm", "property": "orbital make-up of the electronic states", "method": {"name": "r²SCAN+rVV10, with Löwdin's projections of the states", "program": "our DFT code", "known_error": "In our tests on 61 crystals, our DFT code and VASP agreed within 0.05 eV on a centre and 1 point on a share nine times in ten, but another choice of orbitals often changes a share by 10 to 60% of itself, and typically moves a centre by 0.1 eV, or by 0.3 for an early metal's d and 0.7 for a metal's p."}, "notes": ["Our DFT code projects the states on free atoms' orbitals, made orthogonal by Löwdin's method, and our own script averages over energy, so counts and shares are approximate.", "A shell's centre is the mean energy of the middle 80% of its filled states, over all its element's atoms, and its marks are the means around their 10% and 90% points. Its count includes its share of the bonds, so a formally empty shell has one too.", "What a shell has below the lowest energy that is counted, as in the 2s bands of N, O and F, is left out, so its count can be short.", "Energies are from the valence-band top, and states are counted down to −12 eV, or −17 for Hg 5d. A shell may have gaps between its marks, so its centre is a mean and needn't be a level. Weight in a distant band can pull a mark far out, and the centre too.", "The shares of the highest filled and the lowest empty state are means over any states that are degenerate with them. Those within 0.3 eV can differ, since a flatter band nearby can outweigh that state.", "These states are calculated without spin–orbit coupling, which would split Br 4p and Hg 5d.", "The remaining notes are on the crystal's structure and ground state.", "The gap in r²SCAN+rVV10 is typically 20 to 30% too narrow, by our tests.", "With spin–orbit coupling a gap in r²SCAN+rVV10 is usually too narrow, so it needn't be nearer the real one than the gap without."], "caution": "Some of these results are doubtful; see the notes after them.", "structure": {"cell": {"a": 13.697, "b": 7.239, "c": 6.237}, "sites": [["Na", "8g", 0.1475, 0.326, 0.25], ["Hg", "4a", 0, 0, 0], ["O", "4c", 0, 0.1771, 0.25], ["Br", "8g", 0.1523, 0.7176, 0.25]], "relaxed_in": "r²SCAN+rVV10", "starting_structure": "a calculated one from the Alexandria database"}, "values": {"filled_shells": {"Hg 5d": {"electrons_per_atom": 9.7, "centre_eV": -5.27, "lower_mark_eV": -6.4, "upper_mark_eV": -3.4}, "O 2p": {"electrons_per_atom": 5.1, "centre_eV": -2.12, "lower_mark_eV": -6.1, "upper_mark_eV": -0.4}, "Br 4p": {"electrons_per_atom": 5.7, "centre_eV": -0.84, "lower_mark_eV": -1.9, "upper_mark_eV": -0.2}}, "shares_within_0.3_eV_of_the_valence_band_top_percent": {"Br 4p": 72, "O 2p": 16, "Hg 5d": 8, "the rest": 4}, "shares_within_0.3_eV_of_the_conduction_band_bottom_percent": {"O 2p": 23, "Hg 5d": 10, "Br 4p": 4, "the rest": 64}, "shares_of_the_highest_filled_state_percent": {"Br 4p": 70, "O 2p": 16, "Hg 5d": 10, "the rest": 5}, "shares_of_the_lowest_empty_state_percent": {"O 2p": 22, "Hg 5d": 10, "Br 4p": 1, "the rest": 67}}, "ground_state": {"method": "r²SCAN+rVV10", "program": "our DFT code", "energy_above_hull_meV_per_atom": 60, "magnetic_order": "none"}, "notes_on_the_results": {"notes": ["The rest of the states lies in shells that aren't named, such as most elements' outer s, or in no orbital, as between the atoms. At the conduction-band bottom it is so large that the named shells are a poor description. Most metals' empty p shells aren't projected on, so their neighbours' counts and shares take in part of that weight."]}, "run_times": {"this_property": ["Our DFT code, r²SCAN+rVV10 single point with density of states (12 atoms, 4×4×4 k-mesh, 9×9×9 k-mesh for the density of states): 31 s on 16 vCPUs (Intel Xeon)."]}}